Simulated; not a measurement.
{"formula": "Cd4ZnSe5", "space_group": "R3m", "property": "Seebeck coefficient against doping and temperature", "of": {"carriers": "electrons"}, "method": {"name": "Boltzmann equation at a constant relaxation time, on HSE06's bands with spin–orbit coupling, as our own script fitted them to its levels and r²SCAN's", "program": "The DFT code and BoltzTraP2 26.3.1", "known_error": "In our tests on 16 doped crystals with gaps under 1 eV in r²SCAN, it missed 66 measured coefficients by 20 μV/K in the median, and nine in ten by under 70. Our checks add no k-points between the lines that a note describes, so a value can occasionally be off by several times what they show, above all where many bands cross near an edge, as in a supercell."}, "notes": ["Each mass is that of one parabolic band with as many electrons and the same conductivity or Seebeck coefficient.", "The values without an axis are for grains of all orientations side by side.", "While one sign of carrier conducts, the coefficient depends on how the relaxation time changes with energy, and not on its length. The second set of values has scattering in proportion to the density of states, which in doped crystals missed measurements by more, nearly always falling short, and sometimes had the wrong sign.", "The highest power factor is sought among the dopings of 10¹⁷ to 10²¹ per cm³ that give the coefficient the carriers' own sign, and leave the Fermi level within 0.5 eV of the gap.", "Doping only moves the Fermi level in the static crystal's bands, which is crude at 10²¹ per cm³. Phonon drag and polarons are left out, and whether the crystal can be so doped or so heated isn't calculated."], "caution": "Some of these results are doubtful; see the notes after them.", "values": {"net_doping_per_cm3": [1e+18, 1e+19, 1e+20, 1e+21], "seebeck_coefficient_microvolt_per_K": {"300 K": [-223, -76, null, null], "600 K": [-312, -138, -40, null], "900 K": [-368, -184, -60, null]}, "seebeck_coefficient_with_scattering_by_density_of_states_microvolt_per_K": {"300 K": [-177, -44, null, null], "600 K": [-258, -89, -9, null], "900 K": [-309, -127, -17, null]}, "seebeck_coefficient_by_axis_microvolt_per_K": {"a": {"300 K": [-223, -76, null, null], "600 K": [-312, -138, -42, null], "900 K": [-369, -184, -63, null]}, "c": {"300 K": [-223, -76, null, null], "600 K": [-312, -138, -36, null], "900 K": [-368, -183, -53, null]}}, "conductivity_over_relaxation_time_1e18_per_ohm_m_s": {"300 K": [0.23, 2.1, null, null], "600 K": [0.21, 2.0, 14, null], "900 K": [0.19, 1.8, 13, null]}, "conductivity_over_relaxation_time_by_axis_1e18_per_ohm_m_s": {"a": {"300 K": [0.23, 2.1, null, null], "600 K": [0.21, 2.0, 14, null], "900 K": [0.19, 1.8, 14, null]}, "c": {"300 K": [0.23, 2.0, null, null], "600 K": [0.21, 2.0, 14, null], "900 K": [0.19, 1.8, 13, null]}}, "undoped_seebeck_coefficient_microvolt_per_K": {"900 K": -634}, "undoped_seebeck_coefficient_with_scattering_by_density_of_states_microvolt_per_K": {"900 K": -813}, "undoped_seebeck_coefficient_by_axis_microvolt_per_K": {"a": {"900 K": -582}, "c": {"900 K": -748}}, "undoped_conductivity_over_relaxation_time_1e18_per_ohm_m_s": {"900 K": 0.00054}, "undoped_conductivity_over_relaxation_time_by_axis_1e18_per_ohm_m_s": {"a": {"900 K": 0.00056}, "c": {"900 K": 0.00051}}, "undoped_carriers_of_each_sign_per_cm3": {"900 K": 2400000000000000.0}, "fermi_level_above_the_conduction_band_bottom_eV": {"300 K": [0.01, 0.13, null, null], "600 K": [-0.05, 0.11, 0.5, null], "900 K": [-0.14, 0.08, 0.48, null]}, "conductivity_mass_in_electron_masses": {"300 K": [0.12, 0.14, null, null], "600 K": [0.13, 0.14, 0.2, null], "900 K": [0.14, 0.15, 0.21, null]}, "seebeck_mass_in_electron_masses": {"300 K": [0.12, 0.12, null, null], "600 K": [0.12, 0.13, 0.15, null], "900 K": [0.13, 0.13, 0.15, null]}, "highest_power_factor_over_relaxation_time_1e10_W_per_m_K2_s": {"300 K": 1.4, "600 K": 3.7, "900 K": 6.6}, "doping_at_that_power_factor_per_cm3": {"300 K": 3e+18, "600 K": 1e+19, "900 K": 2e+19}, "seebeck_coefficient_at_that_power_factor_microvolt_per_K": {"300 K": -134, "600 K": -135, "900 K": -138}, "gap_of_these_bands_eV": 1.45}, "structure": {"cell": {"a": 4.24, "c": 52.336}, "sites": [["Cd", "3a", 0, 0, 0], ["Cd", "3a", 0, 0, 0.1965], ["Cd", "3a", 0, 0, 0.4018], ["Cd", "3a", 0, 0, 0.5983], ["Zn", "3a", 0, 0, 0.7986], ["Se", "3a", 0, 0, 0.0503], ["Se", "3a", 0, 0, 0.2468], ["Se", "3a", 0, 0, 0.4523], ["Se", "3a", 0, 0, 0.6485], ["Se", "3a", 0, 0, 0.8452]], "relaxed_in": "r²SCAN+rVV10", "starting_structure": "a calculated one from the Alexandria database"}, "ground_state": {"method": "r²SCAN+rVV10", "program": "dft", "energy_above_hull_meV_per_atom": 18, "magnetic_order": "none"}, "notes_on_the_results": {"notes": ["The bands are r²SCAN's, corrected by a fit to HSE06's own levels at 34 k-points. Near the edges the fit misses a point that is left out of it by about 2 meV, on average.", "The bands have a gap of 1.45 eV, against a gap of 0.99 eV in r²SCAN with spin–orbit coupling.", "The sums count the calculated bands' states within 1.2 eV of the band edges, with BoltzTraP2's limit on the Fermi function's argument (fd._FD_XMAX) set to 60. For the second set, our script finds the mean squared velocity at each energy in bins of 0.005 meV, on up to eight randomly shifted k-meshes.", "BoltzTraP2 interpolated the bands from 379 k-points that symmetry leaves distinct, and misses further points near the edges by about 1 meV. The crystal's lattice planes lie up to 17.4 Å apart, so each k-point near a band edge was put on a line of 16 across the zone, at right angles to those planes. As a check, the sums were repeated with lines of half as many, and with a Fourier series that is smoother from one line to the next, each time with other random shifts. That changes the given tables of Seebeck coefficients and conductivities by 1% or less, with a coefficient's size taken as at least 86 μV/K and at most 500.", "The undoped values hang on the gap, and the coefficient above all on the assumption that electrons and holes have the same relaxation time. At 900 K they hold only for a perfect crystal, since a real one's defects can outnumber so few carriers. At 300 and 600 K so few carriers cross the gap that they aren't given.", "A null Seebeck coefficient at one doping is where the Fermi level would lie over 0.5 eV beyond the gap, which wasn't calculated.", "The remaining notes are on the crystal's structure and ground state.", "At its size, the gap in r²SCAN+rVV10 is typically 20 to 40% too narrow, by our tests, and can be under half the real one."]}, "run_times": {"this_property": ["r²SCAN single point, 2 runs (10 atoms): 15 s (49 k-points) and 31 s (169 k-points) on 4 vCPUs (AMD EPYC).", "r²SCAN single point with band energies, 2 runs (10 atoms, 49 k-points): 15 s (bands at 3 k-points) and 25 s (bands at 28 k-points) on 4 vCPUs (AMD EPYC).", "r²SCAN+SOC single point with band energies, 9 runs (10 atoms, 49 k-points): from 12 s (bands at 4 k-points) to 64 s (bands at 80 k-points) on 16 vCPUs, summing to 5.5 min.", "r²SCAN+SOC single point with band energies (10 atoms, 49 k-points, bands at 1 k-point): 52 s on 4 vCPUs (AMD EPYC).", "Gaussian-process model of a hybrid's correction to the bands, 3 runs: 1 to 2 s each on 4 vCPUs (AMD EPYC), summing to 4 s.", "HSE06+SOC single point with band energies, 3 runs (10 atoms, 16 k-points, light settings): from 1.9 min (bands at 9 k-points) to 2.6 min (bands at 12 k-points) on 32 vCPUs (AMD EPYC), summing to 6.8 min.", "BoltzTraP2, band interpolation and Boltzmann transport, 3 runs (10 atoms, 26 bands): from 41 s to 49 s (both of those: 379 irreducible k-points) on 4 vCPUs (AMD EPYC), summing to 2.2 min.", "Together these used 5.4 vCPU-hours."]}}